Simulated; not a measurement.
{"formula": "Ni4Zn3Al", "space_group": "P4/mmm", "property": "relaxed structure and formation energy", "method": {"name": "r²SCAN", "program": "dft", "known_error": "On alloys and other crystals with few anions or none in our tests, it missed measured formation enthalpies by 0.05 eV per atom and volumes by 1.5% on average. Its competing phases and elements may have used any of our builds. Put on one zero, their energies agreed within 0.13 meV per atom in nine of ten, but about one magnetic run in fifty ended in another state."}, "notes": ["A learned potential took the relaxation's first steps, and DFT finished it. No distortion of lower symmetry was looked for, except any that an order of spins or orbitals brings, so the crystal may be unstable against one.", "The hull is built from a list of measured and predicted phases of these elements, in the same method. Most of those were relaxed by a learned potential and then loosely by DFT, which in a few left the potential's cell as it was.", "In our tests the cohesive energies of 22 transition metals missed by 0.4 eV per atom on average, and a compound carries its elements' errors in proportion.", "The states at the Fermi level are averaged over about 0.1 eV.", "A label such as Ni1 counts that element's sites, in the structure's order.", "The formation energy is relative to ferromagnetic fcc Ni, hcp Zn and fcc Al.", "Our list of phases has no other structure of this formula, so none was compared."], "structure": {"cell": {"a": 2.715, "c": 12.621}, "sites": [["Ni", "2g", 0, 0, 0.1253], ["Ni", "2g", 0, 0, 0.3787], ["Zn", "1c", 0.5, 0.5, 0], ["Zn", "2h", 0.5, 0.5, 0.2499], ["Al", "1d", 0.5, 0.5, 0.5]], "relaxed_in": "r²SCAN", "before_relaxation": {"source": "a calculated one from the Alexandria database", "space_group": "P4/mmm", "cell": {"a": 2.788, "c": 12.451}, "sites": [["Ni", "2g", 0, 0, 0.126], ["Ni", "2g", 0, 0, 0.3804], ["Zn", "1c", 0.5, 0.5, 0], ["Zn", "2h", 0.5, 0.5, 0.2515], ["Al", "1d", 0.5, 0.5, 0.5]]}}, "values": {"formation_energy_eV_per_atom": -0.358, "energy_above_hull_meV_per_atom": 3, "cohesive_energy_eV_per_atom": 3.68, "band_gap_eV": 0.0, "states_at_fermi_level_per_eV_per_atom": 0.38, "unenhanced_sommerfeld_coefficient_mJ_per_K2_per_mol_of_atoms": 0.9, "density_g_per_cm3": 8.18, "volume_Å3_per_atom": 11.62, "magnetic_order": "none", "dimensions_of_bonding": 3, "is_polar": false, "nearest_neighbours_Å": {"Ni–Al": 2.46, "Ni–Zn": 2.48}, "neighbours": {"Ni1": "8 Zn (4 at 2.48 and 4 at 2.49 Å) and 4 Ni at 2.71 Å [cuboctahedron]", "Ni2": "4 Al at 2.46 Å, 4 Zn at 2.51 Å and 4 Ni at 2.71 Å", "Zn1": "8 Ni at 2.49 Å and 4 Zn at 2.71 Å [cuboctahedron]", "Zn2": "8 Ni (4 at 2.48 and 4 at 2.51 Å) and 4 Zn at 2.71 Å [cuboctahedron]", "Al": "8 Ni at 2.46 Å and 4 Al at 2.71 Å [distorted cuboctahedron]"}, "shortest_distances_of_other_pairs_Å": {"Zn–Al": 3.16}, "lowest_mixture_of_other_formulas": [{"formula": "Ni6Zn5Al", "space_group": "P2/m", "share_of_atoms": 0.75, "formation_energy_eV_per_atom": -0.325, "structure_is_from": "Alexandria"}, {"formula": "Ni2ZnAl", "space_group": "P4/mmm", "share_of_atoms": 0.25, "formation_energy_eV_per_atom": -0.467, "structure_is_from": "Alexandria"}], "energy_above_that_mixture_meV_per_atom": 3}, "notes_on_the_results": {"notes": ["The relaxed crystal is itself among the listed phases, one from Alexandria.", "Weak moments appear on a coarse mesh of k-points, but not on the finest."]}, "run_times": {"relaxation_and_ground_state": ["The learned potential PET-OMat, first guess at the structure, which DFT may not use (8 atoms): 12 s on 4 vCPUs (AMD EPYC).", "r²SCAN single point, 14 runs: from 8 s (8 atoms, 324 k-points, light settings) to 31 s (8 atoms, 972 k-points, spin-polarised) on 4 vCPUs (AMD EPYC), summing to 4.1 min.", "r²SCAN single point (16 atoms, 200 k-points, spin-polarised, light settings): 13 s on 16 vCPUs (AMD EPYC).", "r²SCAN relaxation (8 atoms, 392 k-points, spin-polarised, 5 steps): 11 s on 16 vCPUs (AMD EPYC).", "r²SCAN single point with band energies (8 atoms, 484 k-points, bands at 241 k-points): 21 s on 4 vCPUs (AMD EPYC).", "Together these used 25 vCPU-minutes."]}}